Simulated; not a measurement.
{"formula": "Mg3Au", "space_group": "P6_3/mmc", "property": "orbital make-up of the electronic states", "method": {"name": "r²SCAN, with Löwdin's projections of the states", "program": "our DFT code", "known_error": "In our tests on 61 crystals, our DFT code and VASP agreed within 0.05 eV on a centre and 1 point on a share nine times in ten, but another choice of orbitals often changes a share by 10 to 60% of itself, and typically moves a centre by 0.1 eV, or by 0.3 for an early metal's d and 0.7 for a metal's p."}, "notes": ["Our DFT code projects the states on free atoms' orbitals, made orthogonal by Löwdin's method, and our own script averages over energy, so counts and shares are approximate.", "A shell's centre is the mean energy of the middle 80% of its filled states, over all its element's atoms, and its marks are the means around their 10% and 90% points. Its count includes its share of the bonds, so a formally empty shell has one too.", "Energies are from the Fermi level, and states are counted down to −12 eV. A shell may have gaps between its marks, so its centre is a mean and needn't be a level. Weight in a distant band can pull a mark far out, and the centre too.", "Densities of states are of both spins, and are converged to about 5%, except beside narrow peaks and in dips. Those at the Fermi level are averaged over about 0.1 eV, so beside a steep edge they take in its tail.", "These states are calculated without spin–orbit coupling, which would split Au 5d.", "The remaining notes are on the crystal's structure and ground state.", "A real form can lie above another if it is made at high pressure or temperature. DFT can also misrank two forms, as r²SCAN puts rutile above anatase, and hcp Co above bcc."], "caution": "Some of these results are doubtful; see the notes after them.", "structure": {"cell": {"a": 4.675, "c": 8.461}, "sites": [["Mg", "2b", 0, 0, 0.25], ["Mg", "4f", "1/3", "2/3", 0.5771], ["Au", "2c", "1/3", "2/3", 0.25]], "relaxed_in": "r²SCAN", "starting_structure": "a calculated one from the Materials Project"}, "values": {"filled_shells": {"Au 5d": {"electrons_per_atom": 9.8, "centre_eV": -5.21, "lower_mark_eV": -5.5, "upper_mark_eV": -4.8}}, "states_at_the_fermi_level_per_eV_per_atom": 0.27, "mean_states_per_eV_per_atom_in_ranges_from_the_fermi_level": {"−1.5 to 0 eV": 0.37, "−0.3 to 0 eV": 0.31, "0 to 0.3 eV": 0.26, "0 to 1.5 eV": 0.23}, "shares_at_the_fermi_level_percent": {"Au 5d": 2, "the rest": 98}, "states_at_the_fermi_level_per_eV_per_atom_of_its_element": {"Au 5d": 0.024}}, "ground_state": {"method": "r²SCAN", "program": "our DFT code", "energy_above_hull_meV_per_atom": 19, "magnetic_order": "none"}, "notes_on_the_results": {"notes": ["Within 1.5 eV of the Fermi level the density of states, per eV and atom and averaged over about 0.1 eV, is highest (0.45) at −0.50 eV. It stays above half of that from −2.63 to +0.47 eV. Within 1.5 eV of the Fermi level it is lowest (0.16) at +0.90 eV.", "The rest of the states lies in shells that aren't named, such as most elements' outer s, or in no orbital, as between the atoms. At the Fermi level it is so large that the named shells are a poor description. Most metals' empty p shells aren't projected on, so their neighbours' counts and shares take in part of that weight.", "The remaining notes are on the crystal's structure and ground state.", "The crystal lies 19 meV per atom above another structure of this formula, a measured one (COD 1510235) in space group P-3c1."]}, "run_times": {"this_property": ["Our DFT code, r²SCAN single point with density of states (8 atoms, 405 k-points, 2,048-point k-mesh for the density of states): 24 s on 4 vCPUs (AMD EPYC)."]}}